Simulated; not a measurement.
{"formula": "LaAlGe", "space_group": "I4_1md", "property": "Seebeck coefficient against doping and temperature", "of": {"carriers": "holes"}, "method": {"name": "Boltzmann equation at a constant relaxation time, on HSE06's bands with spin–orbit coupling, as our own script fitted them to its levels and r²SCAN's", "program": "The DFT code and BoltzTraP2 26.3.1", "known_error": "In our tests on five undoped semimetals at 300 K, it had the wrong sign in two, and missed the measured coefficients by 8 to 79 μV/K, while it gave another, Fe₂VAl, a false gap of about 1 eV. In later tests with the DFT code on ScAs and WSi₂, whose bands overlap by over 1 eV, it had the right signs, and missed their small coefficients by up to 7 μV/K. Our only test on a doped crystal whose bands overlap by over 0.1 eV in r²SCAN was Cu₃SbSe₄, which is really a semiconductor, and there it missed measured coefficients by up to 370 μV/K."}, "notes": ["BoltzTraP2 interpolated the bands from 673 k-points that symmetry leaves distinct, and misses further points near the edges by about 5 meV.", "Each mass is that of one parabolic band with as many holes and the same conductivity or Seebeck coefficient. Those are of the holes alone, and count the undoped crystal's own among them.", "The values without an axis are for grains of all orientations side by side.", "While one sign of carrier conducts, the coefficient depends on how the relaxation time changes with energy, and not on its length. The second set of values has scattering in proportion to the density of states, which in doped crystals missed measurements by more, nearly always falling short, and sometimes had the wrong sign. Among undoped semimetals it had the measured sign in CoSi, NbP, NbAs, TaAs and ScAs, but on r²SCAN's bands not in Fe₂VAl.", "Doping only moves the Fermi level in the static crystal's bands, which is crude at 10²¹ per cm³. Phonon drag and polarons are left out, and whether the crystal can be so doped or so heated isn't calculated."], "caution": "Some of these results are doubtful; see the notes after them.", "values": {"net_doping_per_cm3": [1e+18, 1e+19, 1e+20, 1e+21], "seebeck_coefficient_microvolt_per_K": {"300 K": [-9, -5, 28, 39], "600 K": [4, 7, 33, 64], "900 K": [7, 8, 24, 72]}, "seebeck_coefficient_with_scattering_by_density_of_states_microvolt_per_K": {"300 K": [24, 23, 10, 4], "600 K": [22, 21, 17, 4], "900 K": [19, 19, 18, 10]}, "seebeck_coefficient_by_axis_microvolt_per_K": {"a": {"300 K": [-15, -11, 26, 39], "600 K": [-2, 1, 28, 66], "900 K": [3, 5, 21, 74]}, "c": {"300 K": [10, 13, 36, 38], "600 K": [23, 25, 49, 60], "900 K": [17, 18, 33, 65]}}, "conductivity_over_relaxation_time_1e18_per_ohm_m_s": {"300 K": [35, 35, 37, 130], "600 K": [48, 48, 50, 120], "900 K": [66, 66, 68, 110]}, "conductivity_over_relaxation_time_by_axis_1e18_per_ohm_m_s": {"a": {"300 K": [39, 39, 41, 140], "600 K": [55, 55, 56, 130], "900 K": [75, 75, 76, 120]}, "c": {"300 K": [25, 26, 29, 100], "600 K": [35, 35, 38, 93], "900 K": [49, 49, 50, 86]}}, "undoped_seebeck_coefficient_microvolt_per_K": {"300 K": -9, "600 K": 4, "900 K": 6}, "undoped_seebeck_coefficient_with_scattering_by_density_of_states_microvolt_per_K": {"300 K": 24, "600 K": 22, "900 K": 19}, "undoped_seebeck_coefficient_by_axis_microvolt_per_K": {"a": {"300 K": -15, "600 K": -2, "900 K": 3}, "c": {"300 K": 10, "600 K": 22, "900 K": 17}}, "undoped_conductivity_over_relaxation_time_1e18_per_ohm_m_s": {"300 K": 35, "600 K": 48, "900 K": 66}, "undoped_conductivity_over_relaxation_time_by_axis_1e18_per_ohm_m_s": {"a": {"300 K": 40, "600 K": 55, "900 K": 75}, "c": {"300 K": 25, "600 K": 35, "900 K": 49}}, "undoped_carriers_of_each_sign_per_cm3": {"300 K": 7.1e+19, "600 K": 1.4e+20, "900 K": 2.6e+20}, "fermi_level_below_the_valence_band_top_eV": {"300 K": [0.17, 0.18, 0.21, 0.39], "600 K": [0.18, 0.19, 0.21, 0.38], "900 K": [0.19, 0.19, 0.21, 0.36]}, "conductivity_mass_in_electron_masses": {"300 K": [0.11, 0.11, 0.12, 0.22], "600 K": [0.15, 0.15, 0.16, 0.24], "900 K": [0.19, 0.2, 0.2, 0.27]}, "seebeck_mass_in_electron_masses": {"300 K": [0.58, 0.58, 0.7, 1.3], "600 K": [0.82, 0.83, 0.89, 1.2], "900 K": [0.98, 0.99, 1.0, 1.1]}, "highest_power_factor_over_relaxation_time_1e10_W_per_m_K2_s": {"300 K": 23, "600 K": 52, "900 K": 58}, "doping_at_that_power_factor_per_cm3": {"300 K": 6e+20, "600 K": 7e+20, "900 K": 1e+21}, "seebeck_coefficient_at_that_power_factor_microvolt_per_K": {"300 K": 52, "600 K": 73, "900 K": 72}, "overlap_of_these_bands_eV": 0.26}, "structure": {"cell": {"a": 4.377, "c": 14.759}, "sites": [["La", "4a", 0, 0, 0], ["Al", "4a", 0, 0, 0.4167], ["Ge", "4a", 0, 0, 0.5837]], "relaxed_in": "r²SCAN", "starting_structure": "a measured one from the Crystallography Open Database"}, "ground_state": {"method": "r²SCAN", "program": "dft", "energy_above_hull_meV_per_atom": 0, "magnetic_order": "none"}, "notes_on_the_results": {"notes": ["The bands are r²SCAN's, corrected by a fit to HSE06's own levels at 58 k-points. Near the edges the fit misses a point that is left out of it by about 11 meV, on average.", "The bands have an overlap of 0.26 eV, against an overlap of 0.24 eV in r²SCAN with spin–orbit coupling. A narrow gap or an overlap can change much with the method, and these results with it. HSE06 places f bands only roughly, so these results would be unreliable if the narrow f bands of La lay near a band edge, which this calculation doesn't tell.", "Within 0.3 eV of their top, the valence bands have maxima at a point near k = (0.21, 0.2, 0.01) (4 valleys, with one spin), at a point near k = (0.21, 0, 1) (4 valleys, with one spin, 0.09 eV lower), at a point near k = (0.48, 0, 0) (4 valleys, with one spin, 0.12 eV lower), at a point near k = (0.21, 0, 1) (4 valleys, with one spin, 0.16 eV lower) and further off at other points. Here k is in the reciprocal axes of the conventional cell. Valleys with a barrier of under 15 meV between them count as one. Where the coupling parts the spins, a valley that is named for a point may lie beside it.", "If the real crystal has a gap, even HSE06 may leave it too narrow or closed, since the structure was relaxed without one, which can move the bonds that set it.", "The undoped crystal's own electrons and holes change the coefficient by 10 μV/K or more up to 10²⁰ per cm³ at 300 K, up to 10²⁰ at 600 K and up to 10²¹ at 900 K, and the second set's often at heavier doping and lower temperature too. Those values, of which some even have their sign reversed, hang on the overlap, and on giving electrons and holes the same relaxation time.", "The undoped values hang on the overlap, and the coefficient above all on the assumption that electrons and holes have the same relaxation time. At 300 K the two sets disagree even in its sign, so the bands alone don't settle it.", "The highest power factor is sought among the dopings of 10¹⁷ to 10²¹ per cm³ that give the coefficient the carriers' own sign, and leave the Fermi level within 0.5 eV of the overlap. At 900 K it is still rising at one of those limits. At 300, 600 and 900 K its coefficient is under 100 μV/K in size, so the carriers' own conduction of heat would leave a poor thermoelectric."]}, "run_times": {"this_property": ["r²SCAN+SOC single point with band energies, 10 runs (6 atoms, 400 k-points): from 14 s (bands at 12 k-points) to 40 s (bands at 147 k-points) on 16 vCPUs (AMD EPYC), summing to 3.9 min.", "Gaussian-process model of a hybrid's correction to the bands, 4 runs: 4 to 5 s each on 4 vCPUs, summing to 18 s.", "HSE06+SOC single point with band energies, 3 runs (6 atoms, 75 k-points, light settings): from 7.6 min (bands at 14 k-points) to 10 min (bands at 18 k-points) on 16 vCPUs (AMD EPYC), summing to 26 min.", "BoltzTraP2, band interpolation and Boltzmann transport (6 atoms, 12 bands, 673 irreducible k-points): 24 s on 4 vCPUs (Intel Xeon).", "BoltzTraP2, band interpolation and search for valleys (6 atoms, 12 bands, 673 irreducible k-points): 21 s on 4 vCPUs (Intel Xeon).", "Together these used 8.0 vCPU-hours."]}}